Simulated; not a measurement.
{"formula": "MgZnPdF6", "space_group": "P-31c", "property": "vacancy", "of": {"defect": "Zn vacancy", "charge": 0}, "method": {"name": "r²SCAN supercell, relaxed in a fixed cell", "program": "dft", "known_error": "In 25 pure metals the vacancy's energy was 0.3 eV from the measured one on average and up to 1.1 eV off, and five vacancies other than O's in compounds with a gap were 0.2 to 1.1 eV too low; no alloy or metallic compound was checked, and of magnetic compounds only two oxides, whose O vacancies were 0.3 and 0.9 eV too high."}, "notes": ["It is in an antiferromagnetic supercell of 72 atoms that repeats every 10.4 Å.", "In the compound the chemical potential of Zn is at most its element's, and wherever it is lower, the vacancy costs less by as much.", "Only the neutral defect was calculated, though in a crystal with a gap a charged one may cost less.", "The remaining notes are on the crystal's structure and ground state.", "r²SCAN can choose the wrong magnetic order, or give one to a crystal that really has none."], "caution": "Some of these results are doubtful; see the notes after them.", "values": {"formation_energy_with_its_atom_put_in_its_element_eV": 6.23, "the_same_with_no_atom_moved_eV": 8.06, "element_as": "hcp Zn (space group P6_3/mmc)", "change_of_net_moment_muB": 0.0}, "structure": {"cell": {"a": 5.219, "c": 9.154}, "sites": [["Mg", "2c", "1/3", "2/3", 0.25], ["Zn", "2d", "2/3", "1/3", 0.25], ["Pd", "2b", 0, 0, 0], ["F", "12i", 0.0061, 0.3524, 0.1341]], "relaxed_in": "r²SCAN", "starting_structure": "a calculated one from the Alexandria database"}, "ground_state": {"method": "r²SCAN", "program": "dft", "energy_above_hull_meV_per_atom": 30, "magnetic_order": "antiferromagnetic"}, "notes_on_the_results": {"notes": ["Relaxing moves the nearest atoms: 6 F by 0.12 to 0.24 Å outwards.", "The crystal's gap in r²SCAN is 2.48 eV, and the vacancy leaves 4.0 electrons in it, about 0.5 eV above the valence band, and 2.0 empty states in it, about 0.9 eV above the valence band, and 4.0 empty states in it, about 1.5 eV above the valence band. Further filled levels lie up to about 0.2 eV above the valence band.", "Many real oxides, nitrides and halides trap a hole on one or two anions beside a cation's vacancy, and a functional without exact exchange tends to spread it. So such a vacancy's empty levels may lie much deeper in the gap, and nothing here shows that it is a shallow acceptor.", "One Mg lies 6.9 Å away, about as far as the supercell reaches, yet its bond to one F, which is 5.8 Å from the defect, goes from 1.98 to 2.09 Å. So the distortion may be that of the defect and its copies together, and a lone one's may differ. A learned potential (PET-OMat) gave DFT its first guess, and found no other low minimum by pushing the atoms around this vacancy. From the undistorted crystal, DFT reached the same energy. Three further starting structures for DFT had a new bond between two of the vacancy's anions. Those gave no clearly lower form. Also relaxed: the same site from a starting structure with bonded anions, 0.09 eV higher (its largest move is F's 0.33 Å and its highest filled level lies about 0.6 eV above the valence band).", "The remaining notes are on the crystal's structure and ground state.", "Without a U, the gap in r²SCAN of a compound with moments on an open d shell can be several times too narrow."]}, "run_times": {"this_property": ["The learned potential PET-OMat, relaxations of a supercell with a vacancy (71 atoms, 1 defect position): 32 s on 16 vCPUs (Intel Xeon).", "r²SCAN relaxation in a fixed cell, 6 runs (9 k-points, spin-polarised): from 57 s (72 atoms, 5 steps) to 2.9 min (71 atoms, 17 steps) on 16 vCPUs (AMD EPYC), summing to 14 min.", "r²SCAN single point, 5 runs (spin-polarised): from 14 s (18 atoms, 108 k-points) to 1.8 min (71 atoms, 3×3×3 k-mesh) on 16 vCPUs (AMD EPYC), summing to 4.9 min.", "r²SCAN single point (18 atoms, 36 k-points, spin-polarised): 11 s on 4 vCPUs (AMD EPYC).", "Together these used 5.3 vCPU-hours.", "Its runs, timed or not, include those on the perfect crystal, but not any shared ones behind its element's energy."]}}